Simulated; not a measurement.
{"what": "The least recoil energy that knocks HfS off a surface, as in sputtering and in the ion step of plasma atomic layer etching", "surface": "a rearranged form of bare monoclinic HfO₂(001), then modified (O replaced by S: 1 in the cell, or 0.9 per nm²)", "kick": "It's given to the group HfS, led by its Hf, with ligands that it shared with its neighbours, along the outward normal. All its atoms get the same velocity, whereas a real collision usually hits one. Of a recoil of the Hf alone, only 85% would be the motion of the group as a whole, so its threshold could be quite different.", "series": "Other records change the material, its ending, the modifier, its coverage, the kicked atoms or the angle.", "method": "Born–Oppenheimer molecular dynamics in plane-wave PAW DFT, with r²SCAN in VASP, a cutoff of 400 eV and no dipole correction. It has Γ alone, Gaussian smearing of 0.08 eV, whose free energy it follows, and the PAW files Hf_pv, O and S.", "search": "The kicked atoms are given one common velocity, and the rest start still, at 0 K. Velocity Verlet moves them on VASP's forces, with no thermostat and a time step that keeps each move under about 0.1 Å. As bonds stretch, the electrons are solved again from spin-polarised starts, and a lower state is taken. A trial near the threshold then goes back to about where that state became the lower. The energy that it still gains is added to the outward motion of the kicked atoms and their ligands. A trial ends once the leading atom has turned back, or has come clear, with whatever it carries, by 2.5 Å more than the covalent radii's sum and at least 4 Å, or by 0.8 Å less once it's over the whole slab and pulled by under 0.2 eV/Å. One that does neither in 1.6 ps or 700 steps, or that nears the slab's next image, counts as not leaving. One that is clear counts as leaving if it has energy to spare. That is its kinetic energy along the normal, less the binding that remains and the numerical drift of the total energy, of which a hot molecule, or one with atoms that weren't kicked, is charged only its rise's share. The binding comes from the slab and the fragment calculated apart, each neutral and as it stands. Kicks are tried until one that takes it off and one that doesn't lie within 6%. That assumes that a stronger kick never does less, which can fail where the atom runs into others or can take them with it. Where that seemed likely, a weaker kick was tried too.", "limits": "This is one site and one direction, and counts only the first flight. What leaves is taken to be neutral, and the electrons stay in their lowest state that was found. Their total spin is free to change, which a real flight may be too quick for, and would then cost more. There are no vibrations, which would spread the threshold, and no spin–orbit coupling, which would lower it for a heavy open-shell atom. It isn't the ion energy at which sputtering begins, since an ion passes on only part of its energy, and that has to be turned outwards.", "check_against_measurements": "Three thresholds in r²SCAN were checked against electron-beam damage. A threshold's largest part is the energy to free an atom, which was checked by 24 elements' cohesive energies, without zero-point or spin–orbit terms. In r²SCAN those are a mean of 0.36 eV (6%) off, and the differences between elements 0.51 eV (25%), of which 94% have the right sign. The three thresholds meet the marks that were set beforehand, and those differences miss theirs, of 20%. Neither check has a surface of this sort, so it's unchecked.", "slab": "Hf₃₂O₆₃S, over 106 Å². The slab was cut from the bulk crystal, with 4 trilayers, of which the lowest is held. Its back is bare and relaxed. All that, and any count in its name, describes the surface as it was first made. A further search with nothing added, on learned potentials and then in DFT, found a rearranged form, which is the start here. Its energy against the first, in eV a cell, is -0.35 in r²SCAN+rVV10, -0.07 in RPBE and -0.15 in rev-vdW-DF2. Back bonds broken: 2 Hf–O. New ones: 2 Hf–O. A real surface needn't have this form. The modified layer is the lowest, in r²SCAN+rVV10 in our DFT code, of those that learned potentials proposed after 5,503 trial structures. A plasma leaves a layer that is less ordered, and often thicker. Its lattice is r²SCAN+rVV10's, from our DFT code. Its free atoms were relaxed in r²SCAN in VASP, to a largest force of 0.03 eV/Å.", "threshold_in_r²SCAN": {"eV": 21.0, "between_eV": [20.48, 21.61], "found": "as the middle of those two kicks, to within 2.7%", "the_Hf_leaves_just_above_it_as": "HfO₂S"}, "the_kicked_atoms": {"about": "In r²SCAN, before the kick. Bonds are judged by distance, up to 1.25 times the covalent radii's sum, but none is counted between a compound's cations, and only one for an H on a non-metal. Bader's charges scatter by about 0.1 e between like atoms.", "kicked_mass_Da": 210.6, "depth_of_the_Hf_under_the_highest_atom_Å": 0.88, "bonds_to_the_rest_Å": {"Hf–O": [1.96, 2.0, 2.14, 2.18, 2.2], "S–Hf": [2.46, 2.83]}, "bonds_within_the_group_Å": {"Hf–S": [2.84]}, "Bader_charges_e": {"the_kicked_Hf": 2.56, "the_whole_group": 1.34, "mean_of_the_atoms_that_hold_it": {"Hf": 2.5, "O": -1.28}}, "the_slab's_gap_on_these_k_points_eV": 3.65}, "frozen_removal_energy": {"about": "The energy to take the kicked atoms far away with every atom frozen, theirs and the slab's, as single points on the r²SCAN structure. The slab and the free atoms are each neutral, and each the lowest that a few starting spins led to. The other methods start from r²SCAN's electronic states, and only rVV10 has long-range dispersion. Nothing relaxes, so it's more than a desorption energy.", "eV": {"r²SCAN": 23.34, "r²SCAN+rVV10": 23.82, "PBEsol": 23.02, "RPBE": 20.48, "HSE06": 23.25}, "the_methods": "agree that it costs energy", "spread_eV": 3.34, "spread_%_of_r²SCAN's": 14.3, "moments_in_r²SCAN_μB": {"free HfS": 0, "the slab that is left": 0.0}}, "trials_in_r²SCAN": [{"kick_eV": 20.48, "outcome": "the Hf turned back", "after_fs": 508, "steps_calculated": 200, "highest_rise_of_the_group's_centre_Å": 4.96, "drift_of_the_total_energy_%_of_the_kick": 1.9}, {"kick_eV": 21.61, "outcome": "HfO₂S leaves", "after_fs": 246, "steps_calculated": 126, "highest_rise_of_the_group's_centre_Å": 5.07, "kinetic_energy_along_the_normal_eV": 1.71, "binding_that_remains_eV": 1.21, "spare_eV": 0.35, "gained_by_changes_of_spin_state_eV": 0.01, "drift_of_the_total_energy_%_of_the_kick": 1.5}, {"kick_eV": 32.97, "outcome": "HfO₂S leaves", "after_fs": 125, "steps_calculated": 81, "highest_rise_of_the_group's_centre_Å": 4.97, "kinetic_energy_along_the_normal_eV": 12.67, "binding_that_remains_eV": 0.56, "spare_eV": 11.96, "gained_by_changes_of_spin_state_eV": 0.03, "drift_of_the_total_energy_%_of_the_kick": 0.7}], "the_slowest_flight_that_left": {"about": "In r²SCAN, after the kick of 21.61 eV. The rise, the kinetic energy and the pull are along the normal, for the centre of mass of the kicked atoms with any ligands that hung on them, less any that have broken away. Their moment is that within the PAW spheres, which hold only part of it.", "columns": ["fs", "rise_Å", "kinetic_energy_eV", "the_cell's_potential_energy_eV", "pull_back_eV_per_Å", "moment_μB"], "rows": [[13.28, 0.58, 19.38, 1.99, 5.86, 0.0], [24.08, 1.02, 16.8, 3.96, 5.78, 0.0], [37.79, 1.53, 13.94, 6.18, 5.36, 0.0], [52.39, 2.03, 11.42, 7.99, 4.77, 0.0], [68.07, 2.51, 8.81, 9.6, 6.7, 0.0], [88.67, 3.02, 4.85, 13.44, 7.96, 0.0], [118.75, 3.53, 2.44, 15.0, 1.0, 0.32], [155.43, 4.01, 1.52, 16.22, -0.85, 0.48], [198.06, 4.51, 1.46, 16.85, 0.25, 0.25], [242.65, 5.03, 1.59, 16.89, -0.57, 0.37]], "hardest_pull_eV_per_Å": 8.15, "at_a_rise_of_Å": 2.89, "as_HfO₂S_comes_clear": {"angle_from_the_normal_deg": 24, "kinetic_energy_of_its_sideways_motion_eV": 0.35, "kinetic_energy_of_its_rotation_and_vibration_eV": 0.78, "kinetic_energy_of_the_slab_eV": 2.28, "largest_move_of_an_atom_of_the_slab_Å": 1.3}}, "tests_of_the_method": {"The frozen removal energy in r²SCAN on a shifted 2×2 mesh": {"eV": 23.34, "difference_eV": 0.0, "difference_%": 0.0}}, "structure": {"about": "In Å, with atoms counted from 0.", "cell": [[10.179, 0.0, 0.0], [0.0, 10.368, 0.0], [0.0, 0.0, 24.0]], "symbols": ["O", "O", "O", "O", "O", "O", "O", "O", "Hf", "Hf", "Hf", "Hf", "Hf", "Hf", "Hf", "Hf", "O", "O", "O", "O", "O", "O", "O", "O", "O", "O", "O", "O", "O", "O", "O", "O", "Hf", "Hf", "Hf", "Hf", "Hf", "Hf", "Hf", "Hf", "O", "O", "O", "O", "O", "O", "O", "O", "O", "O", "O", "O", "O", "O", "O", "O", "Hf", "Hf", "Hf", "Hf", "Hf", "Hf", "Hf", "Hf", "O", "O", "O", "O", "O", "O", "O", "O", "O", "O", "O", "O", "O", "O", "O", "O", "Hf", "Hf", "Hf", "Hf", "Hf", "Hf", "Hf", "Hf", "O", "O", "O", "O", "O", "O", "O", "S"], "positions": [[4.043, 3.686, 2.0], [4.043, 8.87, 2.0], [9.132, 3.686, 2.0], [9.132, 8.87, 2.0], [1.29, 1.035, 2.263], [1.29, 6.219, 2.263], [6.38, 1.035, 2.263], [6.38, 6.219, 2.263], [2.806, 4.949, 2.895], [2.806, 10.134, 2.895], [7.896, 4.949, 2.895], [7.896, 10.134, 2.895], [0.106, 2.399, 3.099], [0.106, 7.583, 3.099], [5.196, 2.399, 3.099], [5.196, 7.583, 3.099], [1.55, 3.67, 3.667], [1.55, 8.854, 3.667], [6.64, 3.67, 3.667], [6.64, 8.854, 3.667], [3.633, 1.3, 3.998], [3.633, 6.484, 3.998], [8.723, 1.3, 3.998], [8.723, 6.484, 3.998], [3.909, 3.97, 4.599], [3.919, 9.166, 4.559], [9.004, 3.983, 4.597], [9.007, 9.158, 4.604], [0.864, 1.603, 5.005], [0.866, 6.789, 4.988], [5.956, 1.608, 4.994], [5.956, 6.785, 4.97], [2.451, 2.827, 5.48], [2.481, 7.984, 5.446], [7.556, 2.81, 5.462], [7.562, 7.969, 5.455], [4.722, 0.242, 5.797], [4.759, 5.413, 5.816], [9.848, 0.224, 5.839], [9.832, 5.432, 5.823], [1.216, 4.182, 6.304], [1.23, 9.338, 6.303], [6.319, 4.15, 6.294], [6.33, 9.382, 6.242], [3.162, 1.302, 6.737], [3.205, 6.48, 6.692], [8.272, 1.295, 6.74], [8.255, 6.445, 6.668], [3.545, 3.828, 7.207], [3.63, 9.028, 7.088], [8.661, 3.807, 7.197], [8.7, 9.023, 7.213], [0.431, 0.978, 7.702], [0.463, 6.213, 7.681], [5.489, 0.975, 7.681], [5.593, 6.192, 7.6], [2.035, 4.94, 8.106], [2.112, 10.126, 8.072], [7.163, 4.971, 8.076], [7.108, 10.119, 8.019], [4.266, 2.356, 8.532], [4.417, 7.617, 8.413], [9.36, 2.342, 8.491], [9.551, 7.677, 8.552], [0.694, 3.611, 8.939], [0.959, 8.825, 9.026], [5.758, 3.734, 8.944], [6.116, 8.662, 8.871], [2.693, 1.222, 9.411], [2.922, 6.448, 9.276], [7.727, 1.253, 9.358], [8.053, 6.454, 9.291], [3.026, 3.905, 9.86], [3.448, 9.069, 9.669], [8.151, 3.936, 9.845], [8.454, 9.051, 9.993], [5.02, 1.688, 10.353], [5.29, 6.736, 10.248], [-0.108, 1.502, 10.433], [0.224, 6.855, 10.398], [1.447, 2.798, 10.812], [2.001, 7.874, 10.732], [6.451, 3.0, 10.813], [6.942, 7.763, 10.722], [3.6, 0.303, 11.164], [4.023, 5.373, 10.93], [8.445, 0.507, 11.053], [9.19, 5.384, 10.942], [0.384, 4.172, 11.706], [5.405, 4.278, 11.801], [2.665, 1.816, 11.982], [2.847, 6.514, 11.919], [7.66, 1.981, 11.992], [7.92, 6.489, 11.907], [2.184, 9.444, 11.854], [6.098, 9.654, 12.043]], "held_atoms": [0, 1, 2, 3, 4, 5, 6, 7, 8, 9, 10, 11, 12, 13, 14, 15, 16, 17, 18, 19, 20, 21, 22, 23], "kicked_atoms": [84, 95], "direction_of_the_kick": [0, 0, 1], "moves_of_over_0.2_Å_by_the_end_of_the_trial_at_21.61_eV": {"O 40": [-0.07, -0.11, 0.18], "O 41": [-0.08, -0.04, 0.2], "O 49": [0.01, 0.03, 0.25], "O 55": [0.03, 0.22, 0.09], "Hf 57": [0.0, 0.05, 0.24], "Hf 60": [0.14, 0.09, 0.2], "Hf 61": [0.07, 0.13, 0.38], "O 64": [-0.09, 0.29, 0.36], "O 65": [-0.41, 0.31, 0.26], "O 66": [0.03, 0.25, 0.15], "O 67": [0.07, 0.18, 0.39], "O 68": [0.09, 0.23, 0.02], "O 69": [0.19, -0.07, 0.07], "O 70": [0.41, -0.22, 0.16], "O 72": [0.09, 0.11, 0.15], "O 73": [-0.43, -0.01, 0.24], "O 75": [-0.24, 0.0, 1.28], "O 76": [0.2, 0.17, 0.13], "O 77": [0.04, 0.11, 0.37], "O 78": [0.27, 0.03, 0.17], "Hf 80": [0.19, 0.03, -0.12], "Hf 81": [-0.38, 0.25, 0.3], "Hf 82": [0.03, 0.17, 0.24], "Hf 83": [0.33, -0.36, 0.19], "Hf 84": [-0.69, -0.52, 5.41], "Hf 85": [-0.1, 0.17, 0.28], "Hf 86": [0.34, 0.06, 0.35], "Hf 87": [0.4, -0.37, 0.12], "O 88": [0.38, -0.21, 0.29], "O 89": [-0.16, 0.12, 0.2], "O 90": [-0.42, -0.49, 3.93], "O 91": [-0.2, 0.33, 0.12], "O 93": [0.31, -0.42, 0.02], "O 94": [-0.4, -0.36, 5.67], "S 95": [-1.19, 0.44, 3.17]}}, "run_times": ["r²SCAN relaxation in VASP (96 atoms): 836 s on 16 vCPUs (AMD EPYC).", "single point in VASP (r²SCAN), 6 runs (92 to 96 atoms): 172 to 1,841 s each on 16 vCPUs (AMD EPYC).", "single points of a free atom or molecule in VASP, in several spin states (r²SCAN), 3 runs (2 to 4 atoms): 194 to 436 s each on 16 vCPUs (AMD EPYC).", "a leg of a r²SCAN trajectory in VASP, 17 runs (96 atoms): 2,118 to 7,900 s each on 16 vCPUs (AMD EPYC, Intel Xeon).", "single points in VASP (r²SCAN, r²SCAN+rVV10, PBEsol, RPBE), 2 runs (94 to 96 atoms): 257 to 682 s each on 16 vCPUs (AMD EPYC, Intel Xeon).", "single points of a free atom or molecule in VASP, in several spin states (r²SCAN, r²SCAN+rVV10, PBEsol, RPBE) (2 atoms): 295 s on 16 vCPUs (AMD EPYC).", "r²SCAN single point in VASP, with Bader's charges by critic2 (96 atoms): 205 s on 16 vCPUs (Intel Xeon).", "single points in VASP (r²SCAN, HSE06), 2 runs (94 to 96 atoms): 1,245 to 2,128 s each on 16 vCPUs (Intel Xeon).", "single points of a free atom or molecule in VASP, in several spin states (r²SCAN, HSE06) (2 atoms): 319 s on 16 vCPUs (AMD EPYC)."]}